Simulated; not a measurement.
{"series": "on bare TiN(100): MCl₃ dissociates at its bond to Cl", "what_changes": "the central atom M", "about": "These values are gathered from the members' own records, and the series may have further members that aren't given here. A pair of members is compared in the methods that have both. The methods disagree on it if two put it in opposite orders, each by more than any stated margin, and it's otherwise too close to tell if one is within that margin. Signs are counted likewise. A percentage is null where the mean size is within the margin. Agreement between methods doesn't show that they're right.", "quantities": [{"quantity": "the barrier from the lowest earlier minimum on the surface to the saddle, in eV", "methods_and_checks": ["Plane-wave PAW DFT on slabs in the DFT code, with no zero-point terms. A learned potential proposed the structures, r²SCAN+rVV10 converged them, and any other method is a single point on those. This sort of step missed our check against measurements. Against 10 barriers from the gas to the dissociation of H₂, CH₄ and NH₃ on elemental metals, derived from experiments, r²SCAN+rVV10 was off by 0.34 eV on average (55% of their mean size), and too low in 9. Of 24 differences over 0.3 eV between those cases, r²SCAN+rVV10 had the right sign in 24, and was off by 0.26 eV (35%) on average. Most of the references are for a rigid face, where ours relaxes. That of H₂ on Ru is on the way in from the gas, where ours is a later saddle. No precursor was checked. RPBE has no dispersion term, so can put a state that dispersion binds, as it does a large adsorbed molecule, far too high. The methods' agreement is therefore also counted without it."], "members": [{"member": "Al (monomer)", "note": "Its own record lists a doubt. The program warned of one of its states in rev-vdW-DF2 and RPBE.", "r²SCAN+rVV10": 1.19, "rev-vdW-DF2": 1.15, "RPBE": 1.27}, {"member": "B", "note": "The program warned of one of its states in RPBE.", "r²SCAN+rVV10": 0.12, "rev-vdW-DF2": 0.13, "RPBE": 0.15}], "agreement": {"margin": 0.03, "all methods but RPBE": {"on_each_member's_sign": {"agree": 2, "disagree": 0}, "on_each_pair's_order": {"agree": 1, "disagree": 0}}, "all methods": {"on_each_member's_sign": {"agree": 2, "disagree": 0}, "on_each_pair's_order": {"agree": 1, "disagree": 0}}, "rev-vdW-DF2 against r²SCAN+rVV10": {"on_each_member's_sign": {"agree": 2, "disagree": 0}, "on_each_pair's_order": {"agree": 1, "disagree": 0}, "mean_difference": -0.015, "mean_absolute_difference_as_percent_of_the_mean_size": 3.8, "mean_absolute_difference_in_changes_between_members_as_percent_of_their_mean_size": 4.7}, "RPBE against r²SCAN+rVV10": {"on_each_member's_sign": {"agree": 2, "disagree": 0}, "on_each_pair's_order": {"agree": 1, "disagree": 0}, "mean_difference": 0.055, "mean_absolute_difference_as_percent_of_the_mean_size": 8.4, "mean_absolute_difference_in_changes_between_members_as_percent_of_their_mean_size": 4.7}}}, {"quantity": "the largest rise on the whole way from the reactants to the products, any desorption included, in eV", "methods_and_checks": ["Plane-wave PAW DFT on slabs in the DFT code, with no zero-point terms. A learned potential proposed the structures, r²SCAN+rVV10 converged them, and any other method is a single point on those. This sort of step missed our check against measurements. Against 10 barriers from the gas to the dissociation of H₂, CH₄ and NH₃ on elemental metals, derived from experiments, r²SCAN+rVV10 was off by 0.34 eV on average (55% of their mean size), and too low in 9. Of 24 differences over 0.3 eV between those cases, r²SCAN+rVV10 had the right sign in 24, and was off by 0.26 eV (35%) on average. Most of the references are for a rigid face, where ours relaxes. That of H₂ on Ru is on the way in from the gas, where ours is a later saddle. No precursor was checked. RPBE has no dispersion term, so can put a state that dispersion binds, as it does a large adsorbed molecule, far too high. The methods' agreement is therefore also counted without it."], "members": [{"member": "Al (monomer)", "note": "Its own record lists a doubt. The program warned of one of its states in rev-vdW-DF2 and RPBE.", "r²SCAN+rVV10": 1.19, "rev-vdW-DF2": 1.15, "RPBE": 1.27}, {"member": "B", "note": "The program warned of one of its states in RPBE.", "r²SCAN+rVV10": 0.12, "rev-vdW-DF2": 0.14, "RPBE": 0.19}], "agreement": {"margin": 0.03, "all methods but RPBE": {"on_each_member's_sign": {"agree": 2, "disagree": 0}, "on_each_pair's_order": {"agree": 1, "disagree": 0}}, "all methods": {"on_each_member's_sign": {"agree": 2, "disagree": 0}, "on_each_pair's_order": {"agree": 1, "disagree": 0}}, "rev-vdW-DF2 against r²SCAN+rVV10": {"on_each_member's_sign": {"agree": 2, "disagree": 0}, "on_each_pair's_order": {"agree": 1, "disagree": 0}, "mean_difference": -0.01, "mean_absolute_difference_as_percent_of_the_mean_size": 4.6, "mean_absolute_difference_in_changes_between_members_as_percent_of_their_mean_size": 5.6}, "RPBE against r²SCAN+rVV10": {"on_each_member's_sign": {"agree": 2, "disagree": 0}, "on_each_pair's_order": {"agree": 1, "disagree": 0}, "mean_difference": 0.075, "mean_absolute_difference_as_percent_of_the_mean_size": 11.5, "mean_absolute_difference_in_changes_between_members_as_percent_of_their_mean_size": 0.9}}}, {"quantity": "the saddle's energy from the gas, in eV", "methods_and_checks": ["Plane-wave PAW DFT on slabs in the DFT code, with no zero-point terms. A learned potential proposed the structures, r²SCAN+rVV10 converged them, and any other method is a single point on those. This sort of step missed our check against measurements. Against 10 barriers from the gas to the dissociation of H₂, CH₄ and NH₃ on elemental metals, derived from experiments, r²SCAN+rVV10 was off by 0.34 eV on average (55% of their mean size), and too low in 9. Of 24 differences over 0.3 eV between those cases, r²SCAN+rVV10 had the right sign in 24, and was off by 0.26 eV (35%) on average. Most of the references are for a rigid face, where ours relaxes. That of H₂ on Ru is on the way in from the gas, where ours is a later saddle. No precursor was checked. RPBE has no dispersion term, so can put a state that dispersion binds, as it does a large adsorbed molecule, far too high. The methods' agreement is therefore also counted without it."], "members": [{"member": "Al (monomer)", "note": "Its own record lists a doubt.", "r²SCAN+rVV10": -1.82, "rev-vdW-DF2": -1.48, "RPBE": -0.14}, {"member": "B", "note": "The program warned of one of its states in RPBE.", "r²SCAN+rVV10": -2.31, "rev-vdW-DF2": -2.0, "RPBE": -0.74}], "agreement": {"margin": 0.03, "all methods but RPBE": {"on_each_member's_sign": {"agree": 2, "disagree": 0}, "on_each_pair's_order": {"agree": 1, "disagree": 0}}, "all methods": {"on_each_member's_sign": {"agree": 2, "disagree": 0}, "on_each_pair's_order": {"agree": 1, "disagree": 0}}, "rev-vdW-DF2 against r²SCAN+rVV10": {"on_each_member's_sign": {"agree": 2, "disagree": 0}, "on_each_pair's_order": {"agree": 1, "disagree": 0}, "mean_difference": 0.325, "mean_absolute_difference_as_percent_of_the_mean_size": 15.7, "mean_absolute_difference_in_changes_between_members_as_percent_of_their_mean_size": 6.1}, "RPBE against r²SCAN+rVV10": {"on_each_member's_sign": {"agree": 2, "disagree": 0}, "on_each_pair's_order": {"agree": 1, "disagree": 0}, "mean_difference": 1.62, "mean_absolute_difference_as_percent_of_the_mean_size": 78.7, "mean_absolute_difference_in_changes_between_members_as_percent_of_their_mean_size": 22.4}}}, {"quantity": "the adsorption energy, in eV", "methods_and_checks": ["Plane-wave PAW DFT on slabs in the DFT code, with no zero-point terms. A learned potential proposed the structures, r²SCAN+rVV10 converged them, and any other method is a single point on those. This sort of step missed our check against measurements. Against 10 barriers from the gas to the dissociation of H₂, CH₄ and NH₃ on elemental metals, derived from experiments, r²SCAN+rVV10 was off by 0.34 eV on average (55% of their mean size), and too low in 9. Of 24 differences over 0.3 eV between those cases, r²SCAN+rVV10 had the right sign in 24, and was off by 0.26 eV (35%) on average. Most of the references are for a rigid face, where ours relaxes. That of H₂ on Ru is on the way in from the gas, where ours is a later saddle. No precursor was checked. RPBE has no dispersion term, so can put a state that dispersion binds, as it does a large adsorbed molecule, far too high. The methods' agreement is therefore also counted without it."], "members": [{"member": "Al (monomer)", "note": "Its own record lists a doubt. The program warned of one of its states in rev-vdW-DF2 and RPBE.", "r²SCAN+rVV10": -3.01, "rev-vdW-DF2": -2.63, "RPBE": -1.41}, {"member": "B", "note": "The program warned of one of its states in RPBE.", "r²SCAN+rVV10": -2.43, "rev-vdW-DF2": -2.14, "RPBE": -0.89}], "agreement": {"margin": 0.03, "all methods but RPBE": {"on_each_member's_sign": {"agree": 2, "disagree": 0}, "on_each_pair's_order": {"agree": 1, "disagree": 0}}, "all methods": {"on_each_member's_sign": {"agree": 2, "disagree": 0}, "on_each_pair's_order": {"agree": 1, "disagree": 0}}, "rev-vdW-DF2 against r²SCAN+rVV10": {"on_each_member's_sign": {"agree": 2, "disagree": 0}, "on_each_pair's_order": {"agree": 1, "disagree": 0}, "mean_difference": 0.335, "mean_absolute_difference_as_percent_of_the_mean_size": 12.3, "mean_absolute_difference_in_changes_between_members_as_percent_of_their_mean_size": 15.5}, "RPBE against r²SCAN+rVV10": {"on_each_member's_sign": {"agree": 2, "disagree": 0}, "on_each_pair's_order": {"agree": 1, "disagree": 0}, "mean_difference": 1.57, "mean_absolute_difference_as_percent_of_the_mean_size": 57.7, "mean_absolute_difference_in_changes_between_members_as_percent_of_their_mean_size": 10.3}}}, {"quantity": "the reaction energy, in eV", "methods_and_checks": ["Plane-wave PAW DFT on slabs in the DFT code, with no zero-point terms. A learned potential proposed the structures, r²SCAN+rVV10 converged them, and any other method is a single point on those. This sort of step missed our check against measurements. Against 10 barriers from the gas to the dissociation of H₂, CH₄ and NH₃ on elemental metals, derived from experiments, r²SCAN+rVV10 was off by 0.34 eV on average (55% of their mean size), and too low in 9. Of 24 differences over 0.3 eV between those cases, r²SCAN+rVV10 had the right sign in 24, and was off by 0.26 eV (35%) on average. Most of the references are for a rigid face, where ours relaxes. That of H₂ on Ru is on the way in from the gas, where ours is a later saddle. No precursor was checked. RPBE has no dispersion term, so can put a state that dispersion binds, as it does a large adsorbed molecule, far too high. The methods' agreement is therefore also counted without it."], "members": [{"member": "Al (monomer)", "note": "Its own record lists a doubt.", "r²SCAN+rVV10": -2.21, "rev-vdW-DF2": -1.85, "RPBE": -0.62}, {"member": "B", "r²SCAN+rVV10": -2.64, "rev-vdW-DF2": -2.2, "RPBE": -1.03}], "agreement": {"margin": 0.03, "all methods but RPBE": {"on_each_member's_sign": {"agree": 2, "disagree": 0}, "on_each_pair's_order": {"agree": 1, "disagree": 0}}, "all methods": {"on_each_member's_sign": {"agree": 2, "disagree": 0}, "on_each_pair's_order": {"agree": 1, "disagree": 0}}, "rev-vdW-DF2 against r²SCAN+rVV10": {"on_each_member's_sign": {"agree": 2, "disagree": 0}, "on_each_pair's_order": {"agree": 1, "disagree": 0}, "mean_difference": 0.4, "mean_absolute_difference_as_percent_of_the_mean_size": 16.5, "mean_absolute_difference_in_changes_between_members_as_percent_of_their_mean_size": 18.6}, "RPBE against r²SCAN+rVV10": {"on_each_member's_sign": {"agree": 2, "disagree": 0}, "on_each_pair's_order": {"agree": 1, "disagree": 0}, "mean_difference": 1.6, "mean_absolute_difference_as_percent_of_the_mean_size": 66.0, "mean_absolute_difference_in_changes_between_members_as_percent_of_their_mean_size": 4.7}}}]}